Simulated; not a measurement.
{"formula": "GaAl3N4", "space_group": "Pm", "property": "shifts of the vibrations at Γ with pressure", "method": {"name": "harmonic modes at Γ, from force constants by perturbation theory in r²SCAN, in cells with 2% less and more volume, with the shape and atoms relaxed", "program": "The DFT code, with our own scripts for the modes and their slopes", "known_error": "In our tests on 14 insulators without moments, half of 62 measured slopes, all under 10 cm⁻¹ per GPa, were met within 0.4, and nine in ten within 1.1."}, "notes": ["A Grüneisen parameter is −d ln ν/d ln V, and a slope is that times the frequency over the bulk modulus, both at zero pressure and 0 K.", "Polar modes are taken at their transverse frequencies.", "In our tests, two codes' Grüneisen parameters differed by up to 0.15 for lines above 170 cm⁻¹, and mostly by up to 0.4 for those from 90 to 150, and none under 90 was compared.", "The cell's angles change too, so the axes' changes needn't add up to the volume's.", "The remaining notes are on the crystal's structure and ground state.", "The gap in r²SCAN is typically 20 to 30% too narrow, by our tests."], "values": {"highest_mode_slope_cm-1_per_GPa": 4.1, "highest_mode_gruneisen_parameter": 1.15, "least_gruneisen_parameter_of_modes_from_50_cm-1": -0.21, "modes": [{"frequency_cm-1": 181, "symmetry": "A″", "allowed_in": "Raman and infrared", "gruneisen_parameter": -0.2, "slope_cm-1_per_GPa": -0.2, "kinetic_energy_and_motion": "Ga 50%, Al 31%, N 19%"}, {"frequency_cm-1": 208, "symmetry": "A′", "allowed_in": "Raman and infrared", "gruneisen_parameter": -0.05, "slope_cm-1_per_GPa": -0.1, "kinetic_energy_and_motion": "Al 45%, Ga 32%, N 22%"}, {"frequency_cm-1": 235, "symmetry": "A″", "allowed_in": "Raman and infrared", "gruneisen_parameter": -0.21, "slope_cm-1_per_GPa": -0.2, "kinetic_energy_and_motion": "Al 70%, N 30%"}, {"frequency_cm-1": 254, "symmetry": "A′", "allowed_in": "Raman and infrared", "gruneisen_parameter": 0.57, "slope_cm-1_per_GPa": 0.7, "kinetic_energy_and_motion": "Ga 47%, Al 40%"}, {"frequency_cm-1": 324, "symmetry": "A″", "allowed_in": "Raman and infrared", "gruneisen_parameter": 0.16, "slope_cm-1_per_GPa": 0.2, "kinetic_energy_and_motion": "Al 74%, N 20%"}, {"frequency_cm-1": 366, "symmetry": "A′", "allowed_in": "Raman and infrared", "gruneisen_parameter": 0.57, "slope_cm-1_per_GPa": 1.0, "kinetic_energy_and_motion": "Al 72%, N 16%"}, {"frequency_cm-1": 428, "symmetry": "A′", "allowed_in": "Raman and infrared", "gruneisen_parameter": 0.97, "slope_cm-1_per_GPa": 2.0, "kinetic_energy_and_motion": "Al 54%, Ga 28%, N 18%"}, {"frequency_cm-1": 504, "symmetry": "A′", "allowed_in": "Raman and infrared", "gruneisen_parameter": 0.89, "slope_cm-1_per_GPa": 2.2, "kinetic_energy_and_motion": "Al 73%, N 21%"}, {"frequency_cm-1": 526, "symmetry": "A′", "allowed_in": "Raman and infrared", "gruneisen_parameter": 1.05, "slope_cm-1_per_GPa": 2.6, "kinetic_energy_and_motion": "Al 87%"}, {"frequency_cm-1": 592, "symmetry": "A″", "allowed_in": "Raman and infrared", "gruneisen_parameter": 1.47, "slope_cm-1_per_GPa": 4.2, "kinetic_energy_and_motion": "N 87%; stretches Ga–N"}, {"frequency_cm-1": 606, "symmetry": "A′", "allowed_in": "Raman and infrared", "gruneisen_parameter": 1.34, "slope_cm-1_per_GPa": 3.9, "kinetic_energy_and_motion": "N 62%, Al 37%; stretches Al–N and Ga–N"}, {"frequency_cm-1": 614, "symmetry": "A′", "allowed_in": "Raman and infrared", "gruneisen_parameter": 1.46, "slope_cm-1_per_GPa": 4.3, "kinetic_energy_and_motion": "N 77%, Al 20%"}, {"frequency_cm-1": 644, "symmetry": "A′", "allowed_in": "Raman and infrared", "gruneisen_parameter": 1.54, "slope_cm-1_per_GPa": 4.8, "kinetic_energy_and_motion": "N 74%, Al 26%; stretches Al–N"}, {"frequency_cm-1": 652, "symmetry": "A″", "allowed_in": "Raman and infrared", "gruneisen_parameter": 1.59, "slope_cm-1_per_GPa": 5.0, "kinetic_energy_and_motion": "N 73%, Al 27%; stretches Al–N"}, {"frequency_cm-1": 659, "symmetry": "A′", "allowed_in": "Raman and infrared", "gruneisen_parameter": 1.51, "slope_cm-1_per_GPa": 4.8, "kinetic_energy_and_motion": "N 69%, Al 31%; stretches Al–N"}, {"frequency_cm-1": 663, "symmetry": "A″", "allowed_in": "Raman and infrared", "gruneisen_parameter": 1.6, "slope_cm-1_per_GPa": 5.1, "kinetic_energy_and_motion": "N 71%, Al 29%; stretches Al–N"}, {"frequency_cm-1": 680, "symmetry": "A″", "allowed_in": "Raman and infrared", "gruneisen_parameter": 1.58, "slope_cm-1_per_GPa": 5.2, "kinetic_energy_and_motion": "N 73%, Al 27%; stretches Al–N"}, {"frequency_cm-1": 685, "symmetry": "A′", "allowed_in": "Raman and infrared", "gruneisen_parameter": 1.36, "slope_cm-1_per_GPa": 4.5, "kinetic_energy_and_motion": "N 82%, Al 18%; stretches Al–N"}, {"frequency_cm-1": 726, "symmetry": "A′", "allowed_in": "Raman and infrared", "gruneisen_parameter": 1.24, "slope_cm-1_per_GPa": 4.3, "kinetic_energy_and_motion": "N 94%; stretches Al–N"}, {"frequency_cm-1": 730, "symmetry": "A′", "allowed_in": "Raman and infrared", "gruneisen_parameter": 1.19, "slope_cm-1_per_GPa": 4.2, "kinetic_energy_and_motion": "N 94%; stretches Al–N"}, {"frequency_cm-1": 748, "symmetry": "A′", "allowed_in": "Raman and infrared", "gruneisen_parameter": 1.15, "slope_cm-1_per_GPa": 4.1, "kinetic_energy_and_motion": "N 92%; stretches Al–N"}], "bulk_modulus_GPa": 208, "percent_change_of_axes_for_1_percent_of_volume": {"a": 0.35, "b": 0.33, "c": 0.32}}, "structure": {"cell": {"a": 5.038, "b": 3.125, "c": 5.411, "beta": 90.04}, "sites": [["Ga", "1a", 0, 0, 0], ["Al", "1a", 0.4985, 0, 0.3346], ["Al", "1b", 0.4988, 0.5, 0.8313], ["Al", "1b", 0.9992, 0.5, 0.4989], ["N", "1a", 0.3888, 0, 0.9999], ["N", "1a", 0.8761, 0, 0.3403], ["N", "1b", 0.3768, 0.5, 0.4991], ["N", "1b", 0.8741, 0.5, 0.8255]], "relaxed_in": "r²SCAN", "starting_structure": "a calculated one from the Materials Project"}, "ground_state": {"method": "r²SCAN", "program": "dft", "energy_above_hull_meV_per_atom": 4, "magnetic_order": "none"}, "notes_on_the_results": {"notes": ["A separate calculation of its harmonic spectrum, by frozen waves, found no imaginary mode at its own wavevectors."]}, "run_times": {"this_property": ["r²SCAN relaxation in a fixed cell, 7 runs (8 atoms, 450 k-points): from 8 s (1 step) to 14 s (4 steps) on 16 vCPUs (AMD EPYC), summing to 79 s.", "r²SCAN DFPT Γ-point phonons with their ground state, 3 runs (8 atoms, 108 k-points): 8 to 11 s each on 16 vCPUs (AMD EPYC), summing to 27 s.", "Together these used 28 vCPU-minutes."]}}